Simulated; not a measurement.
{"formula": "CsCuFeF6", "space_group": "P1", "property": "effective masses", "method": {"name": "r²SCAN+U without spin–orbit coupling or phonons, as the bare bands' conductivity masses, averaged over each edge's carriers at 300 K", "program": "The DFT code and BoltzTraP2 26.3.1"}, "notes": ["A carrier's mass is the harmonic mean over directions.", "The distance to the next band is the least at one k-point, among the states within 0.1 eV of the edge.", "The moments are held in their order, which a real crystal may have lost at 300 K. Another order, even of nearly the same energy, can halve or double a heavy mass.", "Values are capped at 50 mₑ. A heavier mass is only rough, and the interpolation's noise can make it far too light.", "These masses can depend strongly on the U, and with the same U two codes differed by a quarter in one of our tests. Real carriers in such a crystal may hop as small polarons, which are left out.", "The remaining notes are on the crystal's structure and ground state.", "r²SCAN+U can choose the wrong magnetic order, or give one to a crystal that really has none."], "caution": "Some of these results are doubtful; see the notes after them.", "values": {"electron_mass_mₑ": "over 50", "electron_masses_by_direction_mₑ": {"at 15° from [101]": "over 50", "at 19° from [10−1]": "over 50", "at 16° from the normal to the ac plane": "over 50"}, "electron_density_of_states_mass_mₑ": 19, "effective_density_of_conduction_states_at_300_K_per_cm3": 2.1e+21, "distance_to_the_next_conduction_band_of_its_spin_eV": 0.33, "hole_mass_mₑ": 24, "hole_masses_by_direction_mₑ": {"along [101]": 9.1, "at 4° from the normal to the ac plane": "over 50", "at 5° from [10−1]": "over 50"}, "hole_density_of_states_mass_mₑ": 12, "effective_density_of_valence_states_at_300_K_per_cm3": 1.1e+21, "distance_to_the_next_valence_band_of_its_spin_eV": 0.02}, "structure": {"cell": {"a": 7.097, "b": 7.317, "c": 7.374, "alpha": 92.21, "beta": 117.95, "gamma": 118.06}, "sites": [["Cs", "1a", 0, 0, 0], ["Cs", "1a", 0.4981, 0.7308, 0.2691], ["Cu", "1a", 0.2495, 0.3631, 0.6362], ["Cu", "1a", 0.7474, 0.3629, 0.6361], ["Fe", "1a", 0.2484, 0.8624, 0.6363], ["Fe", "1a", 0.7483, 0.3628, 0.1362], ["F", "1a", 0.0027, 0.7086, 0.7044], ["F", "1a", 0.1236, 0.0533, 0.5662], ["F", "1a", 0.3753, 0.6737, 0.7073], ["F", "1a", 0.4956, 0.0178, 0.5694], ["F", "1a", 0.4977, 0.0521, 0.9442], ["F", "1a", 0.4985, 0.4285, 0.5685], ["F", "1a", 0.5032, 0.4322, 0.9837], ["F", "1a", 0.62, 0.2868, 0.3219], ["F", "1a", 0.8791, 0.4397, 0.9512], ["F", "1a", 0.992, 0.2921, 0.2878], ["F", "1a", 0.9979, 0.3013, 0.6985], ["F", "1a", 0.9987, 0.6739, 0.3282]], "relaxed_in": "r²SCAN+U (U = 2.5 eV on Fe)", "starting_structure": "a calculated one from the Materials Project"}, "ground_state": {"method": "r²SCAN+U", "program": "dft", "energy_above_hull_meV_per_atom": 0, "magnetic_order": "antiferromagnetic"}, "notes_on_the_results": {"notes": ["Electrons: 100 mₑ at 15° from [101], 170 at 19° from [10−1] and 290 at 16° from the normal to the ac plane, with a harmonic mean of 160. Their density-of-states mass, with all bands and valleys, is 19.2 mₑ. At the edge's own wavevector, the next band of its spin lies 0.38 eV higher. Among the states within 0.1 eV of the edge, that vertical distance falls to about 0.33 eV.", "Holes: 9.14 mₑ along [101], 96 at 4° from the normal to the ac plane and 260 at 5° from [10−1], with a harmonic mean of 24.3. Their density-of-states mass, with all bands and valleys, is 12.1 mₑ. At the edge's own wavevector, the next band of its spin lies 0.09 eV lower. Among the states within 0.1 eV of the edge, that vertical distance falls to about 0.02 eV.", "The gap of these bands, 1.08 eV, is well under HSE06's, 4.02, but HSE06 can overstate the gaps of such compounds, so either may be the nearer.", "The magnetic cell is twice as large as the crystal's primitive cell. That folds the bands, so the next band can be the same one, brought from another wavevector.", "The remaining notes are on the crystal's structure and ground state.", "The crystal's structure is within 0.1 Å of space group C2/c.", "The crystal's relaxation began in space group Imma with 18 atoms in the primitive cell, and didn't keep that symmetry.", "The crystal has moments on Cu, which has no U, and in our tests on such compounds the gap in r²SCAN+U was typically a third of HSE06's."], "on_the_method": {"known_error": "We have no test on magnets or on bands as narrow as its electrons' and holes', whose masses depend strongly on the functional and the U, and whose real carriers often hop as small polarons."}}, "run_times": {"this_property": ["r²SCAN+U single point with band energies, 4 runs (36 atoms, 75 k-points, spin-polarised): from 3.4 min (bands at 56 k-points) to 9.4 min (bands at 320 k-points) on 16 vCPUs (Intel Xeon), summing to 30 min.", "BoltzTraP2, band interpolation and Boltzmann transport (36 atoms, 8 bands, 225 irreducible k-points): 3 s on 4 vCPUs (AMD EPYC).", "Together these used 7.9 vCPU-hours."]}}